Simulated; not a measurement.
{"material": "amorphous SiO₂/largely crystalline HfO₂ with an oxide layer of 50% Dy and 50% Sr", "family": "dipole layers between amorphous silica and largely crystalline hafnia", "design": {"dopant": "Dy", "codopant": "Sr", "share": 50}, "added_cations_1e14_per_cm2": {"Dy": 3.63, "Sr": 3.63}, "method": "Learned potentials made this structure. NEP89 quenched the two films, and PET-MAD relaxed them, and then, with every mass set to 25 u, melted the middle of the stack at 5000 K, held it at 3200 K for 4.5 ps, cooled it to 1400 K in 9 ps and then to 100 K, and relaxed it. r²SCAN in our DFT code at 500 eV (PAW, Γ point, dipole correction) then relaxed it for up to 12 steps, towards 0.12 eV/Å. Atoms tagged 0 stayed where the potentials put them, and those tagged 2 moved as one body. The undoped stacks' and crystalline oxides' values were calculated beforehand in our DFT code, with the same PAW files. A threshold shift is the vacuum step of a blank, which is the same stack with a layer of HfO₂, less this stack's. The learned potential is poor for open 4f shells, so it melted Y in place of Dy, and only the DFT relaxation tells the two apart. There Dy is trivalent, with its 4f electrons held in the core, so their levels are left out of the gap.", "check_against_measurements": "This method missed its check: for six elements, differences between mean shifts were 0.32 V off, where 0.25 was allowed and predicting no change gives 0.44. That supports a large change's direction, and not its size. The other quantities are unchecked. Measured with Dy alone, in other stacks: about −0.25 V from a 1 nm cap, of which an unknown share reached the interface (Van Elshocht et al., Journal of Vacuum Science and Technology B 27, 209, 2009). Measured with Sr alone, in other stacks: the most negative of five caps of unknown dose (Kirsch et al., Applied Physics Letters, 2008), whose shifts were 0.25 to 0.6 V in size (Sivasubramani et al., VLSI Symposium 2007).", "limits": "There is no silicon channel, gate metal or fixed charge, and the layer was put at the interface by hand. The potentials have no explicit long-range electrostatics. PET-MAD's energies favour large dipoles more than r²SCAN's do, so it probably exaggerates differences between layers. The slab's free faces can set its gap. The melt's height is fixed by an assumed volume for each oxide, which the added thickness mostly repeats.", "note": "This is one small glass. Its step scatters from glass to glass by 0.6 to 1.2 V, depending on the layer, so only the mean of many is a prediction. A state's shares are as our DFT code divides it among the atoms, and another division would give other shares.", "caution": "Some of these results are doubtful; see the notes after them.", "zero_of_the_shifts": "The blank only adds HfO₂ to HfO₂, which should shift nothing, yet its vacuum step lies 0.26 ± 0.05 V from that of the stack with no layer, for an unknown cause. So the zero of these shifts is unsure by about that much, and those from the blank were mostly more negative than the measured ones.", "threshold_shift_of_all_cells_V": {"mean": -0.905, "standard_error": 0.085, "cells": 127, "mean_from_the_stack_with_no_layer": -0.65}, "r2SCAN": {"vacuum_step_hafnia_less_silica_eV": 0.741, "slab_gap_eV": 3.385, "highest_filled_state_shares": {"O": 0.95, "Si": 0.0, "Hf": 0.05, "Dy": 0.0, "Sr": 0.0}, "lowest_empty_state_shares": {"O": 0.68, "Si": 0.29, "Hf": 0.0, "Dy": 0.01, "Sr": 0.02}, "threshold_shift_V": -1.537, "largest_force_left_eV_per_angstrom": 0.108, "dopants": {"Dy": {"effective_coordination_number": 5.52, "oxygen_bond_angstrom": 2.273, "share_of_its_oxygens_on_Si": 0.43, "share_of_its_oxygens_on_Hf": 0.65}, "Sr": {"effective_coordination_number": 4.86, "oxygen_bond_angstrom": 2.537, "share_of_its_oxygens_on_Si": 0.65, "share_of_its_oxygens_on_Hf": 0.4}}, "Si_O_Si_bridges": 41, "oxygens_on_one_Si": 13, "O_O_bonds": 0}, "structure_from_the_learned_potentials": {"cell_angstrom": [10.5, 10.5, 29.0], "elements": "O Si O O Si O O O Si O O O Si Si O O Si O O Si Si Si O O O O O O O Si Si O O Si O Si Si O Si O O O O O O O Si O O Si O Si O Si O Si O O O Si O O O Si O O Si Si O O O O O O Hf O O Hf O Hf O Hf O O Hf O O O O O O Hf O O Hf Hf O O Hf O Hf O O O O O O Hf Hf Hf O Hf O Hf Hf O Hf O O O O Hf O O O Hf Hf O O Hf O O O Hf O O Hf O O O Hf O O O Dy O Sr O Dy O Sr O O O Dy O Dy O Sr O Sr O", "tags": "111010011110011110000000011011011100110100001000111110100110100100001011222122221211212122112121111122112111112221121122112212211222121112221221111111111111111111", "positions_angstrom": [[5.428, 1.939, 13.507], [8.18, 7.72, 11.767], [5.933, 6.088, 9.129], [5.727, 4.44, 7.246], [4.124, 2.826, 13.789], [9.86, 3.636, 5.846], [4.069, 10.345, 7.584], [7.04, 5.306, 14.792], [8.468, 0.029, 11.433], [6.857, 3.687, 9.589], [4.285, 6.674, 12.439], [3.89, 1.062, 5.242], [5.192, 7.603, 6.03], [10.114, 2.236, 11.932], [7.882, 9.273, 12.353], [3.179, 5.79, 9.1], [1.622, 6.31, 9.219], [2.062, 2.992, 5.595], [9.553, 6.292, 6.004], [6.739, 4.906, 8.403], [4.602, 10.347, 6.039], [10.162, 10.208, 6.472], [0.714, 2.523, 7.782], [4.682, 3.587, 5.158], [3.867, 2.398, 7.501], [4.941, 9.351, 12.266], [9.715, 7.268, 11.657], [0.279, 1.008, 5.674], [8.707, 2.038, 8.754], [8.497, 8.669, 9.246], [3.622, 2.554, 5.881], [0.844, 5.352, 10.333], [0.941, 2.435, 12.849], [4.533, 7.993, 11.651], [6.201, 0.14, 6.207], [4.479, 6.776, 8.874], [7.35, 6.808, 14.252], [0.27, 1.917, 10.348], [4.22, 1.172, 8.526], [3.385, 1.273, 9.835], [7.399, 4.626, 5.27], [4.439, 8.884, 5.332], [8.222, 4.952, 7.717], [5.248, 6.187, 5.235], [9.507, 0.78, 12.384], [1.017, 6.368, 7.711], [5.783, 4.693, 5.653], [9.318, 7.638, 8.34], [7.632, 0.212, 15.583], [1.343, 2.644, 14.477], [8.816, 7.287, 14.651], [0.712, 6.704, 11.419], [9.238, 9.733, 10.24], [8.778, 4.847, 6.17], [7.598, 7.772, 10.257], [7.301, 9.563, 6.71], [8.658, 9.953, 5.931], [1.394, 4.241, 14.719], [6.4, 2.798, 16.266], [10.303, 7.266, 7.095], [5.892, 1.401, 8.767], [10.142, 0.188, 8.026], [4.367, 7.405, 7.4], [7.217, 2.034, 9.42], [7.586, 9.566, 8.312], [0.325, 8.695, 6.442], [10.347, 1.604, 8.793], [0.586, 2.57, 6.167], [7.419, 1.163, 10.854], [6.732, 8.081, 6.307], [6.286, 7.968, 14.573], [1.447, 7.62, 10.2], [8.792, 9.4, 21.828], [5.293, 6.677, 22.027], [1.794, 8.151, 23.413], [4.678, 9.843, 15.631], [3.535, 1.756, 23.837], [0.04, 0.315, 22.307], [5.286, 4.148, 21.83], [0.04, 5.564, 22.314], [0.001, 2.708, 19.577], [5.295, 8.151, 23.417], [3.641, 5.296, 20.17], [9.043, 0.102, 17.93], [7.041, 0.313, 22.314], [4.53, 8.406, 18.31], [7.039, 1.753, 23.842], [4.508, 4.168, 17.884], [0.043, 9.446, 23.78], [1.791, 6.677, 22.025], [6.913, 8.344, 19.88], [8.761, 3.846, 19.485], [1.789, 1.427, 22.021], [3.696, 3.762, 12.545], [8.787, 2.9, 23.418], [1.803, 9.637, 19.602], [3.564, 10.406, 20.134], [10.489, 7.26, 16.74], [5.348, 8.173, 16.429], [7.058, 5.364, 20.135], [1.787, 2.899, 23.414], [7.046, 9.447, 23.79], [1.488, 0.016, 17.861], [4.368, 4.051, 14.872], [3.542, 7.007, 23.837], [7.314, 8.287, 17.168], [3.539, 2.654, 19.941], [5.146, 3.721, 19.771], [0.276, 6.586, 18.583], [7.38, 1.391, 17.235], [0.039, 1.752, 23.838], [3.541, 5.564, 22.312], [8.792, 6.678, 22.026], [8.678, 9.67, 19.752], [0.227, 1.67, 17.671], [8.79, 1.43, 22.024], [1.83, 3.764, 19.593], [6.962, 2.902, 19.226], [3.545, 9.449, 23.788], [0.044, 7.005, 23.841], [5.761, 0.471, 18.055], [5.654, 4.582, 16.292], [5.298, 9.398, 21.832], [5.291, 1.426, 22.028], [1.448, 6.49, 12.776], [8.794, 8.151, 23.414], [7.04, 5.562, 22.315], [1.855, 7.742, 19.123], [8.967, 2.763, 17.525], [3.54, 0.313, 22.311], [7.03, 4.195, 23.791], [1.797, 9.398, 21.827], [9.308, 7.884, 19.164], [5.287, 2.901, 23.416], [7.098, 0.316, 20.251], [1.865, 2.693, 17.844], [5.428, 9.728, 19.606], [8.781, 4.15, 21.833], [7.044, 7.003, 23.842], [1.787, 4.148, 21.831], [7.478, 6.809, 18.749], [0.032, 4.195, 23.787], [3.536, 4.198, 23.788], [4.032, 6.618, 15.934], [3.565, 6.338, 18.272], [0.035, 10.409, 20.218], [9.782, 5.143, 15.717], [2.886, 1.99, 14.498], [5.995, 10.306, 14.04], [6.021, 6.192, 17.519], [3.642, 1.263, 17.063], [9.057, 3.394, 12.02], [1.698, 5.225, 18.117], [8.917, 5.399, 18.133], [9.068, 8.923, 16.219], [0.044, 5.257, 20.196], [3.033, 5.703, 14.041], [4.423, 7.912, 10.043], [2.471, 3.233, 10.612], [7.321, 6.62, 12.576], [6.812, 3.928, 12.394], [0.431, 1.872, 15.563]]}, "structure_after_r2SCAN": {"cell_angstrom": [10.5, 10.5, 29.0], "elements": "O Si O O Si O O O Si O O O Si Si O O Si O O Si Si Si O O O O O O O Si Si O O Si O Si Si O Si O O O O O O O Si O O Si O Si O Si O Si O O O Si O O O Si O O Si Si O O O O O O Hf O O Hf O Hf O Hf O O Hf O O O O O O Hf O O Hf Hf O O Hf O Hf O O O O O O Hf Hf Hf O Hf O Hf Hf O Hf O O O O Hf O O O Hf Hf O O Hf O O O Hf O O Hf O O O Hf O O O Dy O Sr O Dy O Sr O O O Dy O Dy O Sr O Sr O", "tags": "111010011110011110000000011011011100110100001000111110100110100100001011222122221211212122112121111122112111112221121122112212211222121112221221111111111111111111", "positions_angstrom": [[5.611, 1.905, 13.355], [8.226, 7.707, 11.741], [5.937, 6.091, 9.115], [5.727, 4.44, 7.246], [4.307, 2.798, 13.618], [9.86, 3.636, 5.846], [4.069, 10.345, 7.584], [7.265, 5.3, 14.724], [8.518, 0.029, 11.411], [6.868, 3.686, 9.574], [4.252, 6.738, 12.353], [3.89, 1.062, 5.242], [5.192, 7.603, 6.03], [10.219, 2.204, 11.935], [7.936, 9.268, 12.311], [3.193, 5.775, 9.07], [1.641, 6.299, 9.211], [2.062, 2.992, 5.595], [9.553, 6.292, 6.004], [6.739, 4.906, 8.403], [4.602, 10.347, 6.039], [10.162, 10.208, 6.472], [0.714, 2.523, 7.782], [4.682, 3.587, 5.158], [3.867, 2.398, 7.501], [5.078, 9.397, 12.151], [9.755, 7.272, 11.556], [0.279, 1.008, 5.674], [8.71, 2.05, 8.722], [8.508, 8.677, 9.247], [3.622, 2.554, 5.881], [0.853, 5.33, 10.295], [1.113, 2.33, 12.752], [4.579, 8.05, 11.59], [6.201, 0.14, 6.207], [4.479, 6.776, 8.874], [7.463, 6.805, 14.147], [0.286, 1.897, 10.327], [4.22, 1.172, 8.526], [3.362, 1.256, 9.815], [7.399, 4.626, 5.27], [4.439, 8.884, 5.332], [8.222, 4.952, 7.717], [5.248, 6.187, 5.235], [9.554, 0.776, 12.364], [1.017, 6.368, 7.711], [5.783, 4.693, 5.653], [9.318, 7.638, 8.34], [7.83, 0.09, 15.44], [1.551, 2.547, 14.373], [8.926, 7.364, 14.407], [0.739, 6.67, 11.4], [9.277, 9.746, 10.207], [8.778, 4.847, 6.17], [7.606, 7.788, 10.242], [7.301, 9.563, 6.71], [8.658, 9.953, 5.931], [1.592, 4.145, 14.585], [6.686, 2.705, 16.021], [10.303, 7.266, 7.095], [5.891, 1.408, 8.768], [10.142, 0.188, 8.026], [4.367, 7.405, 7.4], [7.227, 2.033, 9.413], [7.586, 9.566, 8.312], [0.325, 8.695, 6.442], [10.347, 1.604, 8.793], [0.586, 2.57, 6.167], [7.476, 1.172, 10.832], [6.732, 8.081, 6.307], [6.317, 7.896, 14.375], [1.494, 7.596, 10.196], [9.075, 9.241, 21.6], [5.576, 6.518, 21.799], [2.077, 7.992, 23.185], [4.828, 9.814, 15.482], [3.818, 1.596, 23.608], [0.323, 0.156, 22.078], [5.569, 3.989, 21.602], [0.323, 5.405, 22.086], [0.236, 2.581, 19.401], [5.578, 7.992, 23.189], [3.916, 5.128, 19.946], [9.253, 0.015, 17.741], [7.324, 0.154, 22.086], [4.71, 8.319, 18.153], [7.322, 1.594, 23.614], [4.689, 3.939, 17.652], [0.326, 9.287, 23.552], [2.074, 6.518, 21.797], [7.193, 8.204, 19.628], [8.992, 3.743, 19.263], [2.073, 1.268, 21.793], [3.864, 3.714, 12.37], [9.07, 2.741, 23.19], [2.085, 9.481, 19.387], [3.833, 10.284, 19.918], [10.792, 7.028, 16.388], [5.457, 8.12, 16.25], [7.384, 5.218, 19.907], [2.07, 2.74, 23.186], [7.329, 9.288, 23.562], [1.733, -0.119, 17.667], [4.62, 4.061, 14.645], [3.826, 6.848, 23.608], [7.452, 8.052, 16.847], [3.771, 2.491, 19.731], [5.358, 3.554, 19.563], [0.498, 6.424, 18.277], [7.624, 1.3, 17.078], [0.322, 1.593, 23.61], [3.824, 5.405, 22.084], [9.075, 6.518, 21.798], [8.951, 9.518, 19.543], [0.447, 1.537, 17.537], [9.073, 1.271, 21.796], [2.061, 3.637, 19.391], [7.192, 2.767, 18.978], [3.828, 9.29, 23.56], [0.327, 6.846, 23.613], [6.003, 0.346, 17.859], [5.865, 4.436, 16.15], [5.581, 9.239, 21.604], [5.574, 1.267, 21.8], [1.438, 6.404, 12.764], [9.077, 7.992, 23.186], [7.323, 5.403, 22.087], [2.04, 7.591, 18.897], [9.215, 2.663, 17.343], [3.823, 0.154, 22.083], [7.314, 4.036, 23.563], [2.08, 9.239, 21.599], [9.513, 7.85, 18.588], [5.57, 2.742, 23.188], [7.389, 0.172, 20.016], [2.079, 2.568, 17.659], [5.689, 9.604, 19.414], [9.064, 3.991, 21.605], [7.328, 6.844, 23.614], [2.07, 3.989, 21.603], [7.674, 6.663, 18.481], [0.316, 4.036, 23.559], [3.819, 4.039, 23.56], [4.126, 6.604, 15.793], [3.775, 6.232, 18.095], [0.313, 10.246, 19.98], [9.925, 5.047, 15.391], [3.108, 1.952, 14.367], [6.192, 10.289, 13.948], [6.1, 6.045, 17.421], [3.864, 1.167, 16.963], [9.231, 3.418, 12.076], [1.944, 5.083, 17.906], [9.126, 5.285, 17.856], [9.323, 8.754, 16.164], [0.263, 5.151, 19.937], [3.133, 5.693, 13.994], [4.426, 7.951, 9.982], [2.493, 3.242, 10.58], [7.379, 6.551, 12.477], [6.952, 3.907, 12.422], [0.641, 1.745, 15.417]]}, "notes_on_the_results": {"known_limit": "Where our DFT code holds a lanthanide's 4f shell in the core, it uses pslibrary's PAW files with an added f projector. That projector was set by agreement with VASP, so a repeat in VASP isn't wholly independent. "}, "run_times": ["melt and quench of 2 cells with the learned potential PET-MAD, 64 runs (162 atoms): 2,756 to 5,917 s each on 4 vCPUs (AMD EPYC, Intel Xeon).", "r²SCAN relaxation in our DFT code, 128 runs (162 atoms): 117 to 657 s each on 16 vCPUs (AMD EPYC, Intel Xeon).", "HSE06 single point in our DFT code, 3 runs (162 atoms): 577 to 1,061 s each on 16 vCPUs (AMD EPYC, Intel Xeon)."]}